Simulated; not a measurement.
{"formula": "NaLa2TaO6", "space_group": "P2_1/c", "property": "band gap under pressure", "method": {"name": "r²SCAN, from cells of slightly less and more volume with the shape and atoms relaxed, at 0 K", "program": "dft", "known_error": "In our tests of r²SCAN on nine mostly stiff crystals without moments, the gap's dE/d ln V was on average 1.0 eV from the measured one and its dE/dP 7 meV per GPa, though a soft crystal's error per GPa can be many times that."}, "notes": ["The slopes leave out spin–orbit coupling, which can change them.", "The remaining notes are on the crystal's structure and ground state.", "In a wide-gap oxide of Ti, V, Nb, Ta, Mo or W, the gap in r²SCAN is typically 0 to 15% below the measured edge of absorption, by our tests."], "caution": "Some of these results are doubtful; see the notes after them.", "structure": {"cell": {"a": 5.692, "b": 5.975, "c": 9.882, "beta": 124.32}, "sites": [["Na", "2a", 0, 0, 0], ["La", "4e", 0.2293, 0.0587, 0.7456], ["Ta", "2d", 0.5, 0, 0.5], ["O", "4e", 0.1634, 0.1753, 0.4489], ["O", "4e", 0.2615, 0.7226, 0.4304], ["O", "4e", 0.3884, 0.0521, 0.2718]], "relaxed_in": "r²SCAN", "starting_structure": "a calculated one from the Materials Project"}, "values": {"gap_slope_with_pressure_meV_per_GPa": 2.4, "gap_slope_with_log_volume_eV": -0.26, "least_direct_gap_slope_with_log_volume_eV": 0.04, "hydrostatic_bulk_modulus_GPa": 108}, "ground_state": {"method": "r²SCAN", "program": "dft", "energy_above_hull_meV_per_atom": 0, "band_gap_eV": 4.54, "band_gap_with_spin_orbit_eV": 4.53, "magnetic_order": "none"}, "notes_on_the_results": {"notes": ["With 2% less and more volume (steps of 0.02 in ln V), and the shape and atoms relaxed, the pressure changes by +2.29 and −2.03 GPa, which is a bulk modulus of 108 GPa. Each 1% of volume changes a by 0.25%, b by 0.31% and c by 0.37%, and the angles too.", "The r²SCAN gap changes by +6 meV when squeezed and by −5 meV when stretched, so dE/d ln V is −0.26 eV and dE/dP is 2.4 meV per GPa.", "The least direct gap changes by −1 meV when squeezed and by +1 meV when stretched, so its dE/d ln V is 0.04 eV and its dE/dP is −0.4 meV per GPa.", "A slope of under 1 eV in the volume is within the method's error, so even its sign is unsure."]}, "run_times": {"this_property": ["r²SCAN relaxation in a fixed cell, 9 runs (20 atoms, 150 k-points): from 19 s (3 steps) to 36 s (5 steps) on 16 vCPUs (AMD EPYC), summing to 4.0 min.", "r²SCAN single point with band energies, 3 runs (20 atoms, 36 k-points): from 10 s to 12 s (both of those: bands at 58 k-points) on 16 vCPUs (AMD EPYC), summing to 33 s.", "Together these used 73 vCPU-minutes."]}}